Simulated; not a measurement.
{"formula": "Ti3AuO", "space_group": "Cmcm", "property": "Mössbauer parameters", "of": {"nucleus": "197Au"}, "method": {"name": "r²SCAN", "program": "dft", "known_error": "Those of linear gold(I) were 11 to 38% too small, and those of square-planar gold(III) up to 1.9 mm/s off, most of all where the measured one is near zero."}, "notes": ["Spin–orbit coupling is left out, which can move the gradients at and beside Au. In our tests it moved some heavy elements' by next to nothing, and Bi's in Bi₂Se₃ by over half.", "The line was fitted to shifts from −1.47 to +2.45 mm/s, so one outside that range may be further off."], "structure": {"cell": {"a": 3.127, "b": 10.729, "c": 8.395}, "sites": [["Ti", "4c", 0, 0.0363, 0.25], ["Ti", "8f", 0, 0.3768, 0.0431], ["Au", "4c", 0, 0.7487, 0.25], ["O", "4a", 0, 0, 0]], "relaxed_in": "r²SCAN", "starting_structure": "a calculated one from the Open Quantum Materials Database"}, "values": {"sites": {"Au": {"isomer_shift_mm_per_s": null, "quadrupole_splitting_mm_per_s": 3.32, "Vzz_1e21_V_per_m2": 31.0, "asymmetry": 0.24, "Vzz_axis": "along a"}}}, "ground_state": {"method": "r²SCAN", "program": "dft", "energy_above_hull_meV_per_atom": 40, "magnetic_order": "none"}, "notes_on_the_results": {"notes": ["The parameters are for atoms at rest. Velocities are for the γ ray of 77.3 keV. The splitting has the sign of eQVzz, for the ground level's tabulated quadrupole moment Q of +547 mb (Stone, IAEA, INDC(NDS)-0833, 2021).", "At Au the isomer shift comes out as +6.13 mm/s.", "By Löwdin's projections in the DFT code, Au's d orbitals hold 9.49 electrons, and dxy + dx²−y² − (dxz + dyz)/2 − dz² is −0.06, with z along the axis of Vzz. These counts move charge from anions to cations, so they compare only between sites with like neighbours, and to about 0.03 electron. A positive imbalance makes Vzz more positive, but uneven p orbitals, which aren't counted, often outweigh it.", "The isomer shift is against a source in Pt, from the density at the nucleus by a straight line that is fitted to the measured shifts of 12 sites. It misses those by nearly a fifth of their range, so the shift isn't given as a value.", "The remaining notes are on the crystal's structure and ground state.", "The crystal lies 40 meV per atom above another structure of this formula, one from OQMD in space group Pm-3m."]}, "run_times": {"this_property": ["r²SCAN single point with electric field gradients (10 atoms, 3,024 k-points): 80 s on 4 vCPUs (Intel Xeon).", "r²SCAN single point with electric field gradients on a coarser k-mesh as a check (10 atoms, 1,280 k-points): 48 s on 4 vCPUs (Intel Xeon).", "r²SCAN single point (10 atoms, 648 k-points): 31 s on 4 vCPUs (AMD EPYC).", "Together these used 11 vCPU-minutes."]}}